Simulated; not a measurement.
{"formula": "PS5Cl", "space_group": "P1", "property": "electric field gradients and quadrupole couplings", "method": {"name": "r²SCAN+rVV10", "program": "dft", "known_error": "In our tests on 74 crystals, 83 quadrupole couplings of various elements lay typically 10% from the measured ones, and within 25% four times in five, though small ones can be far off."}, "notes": ["The gradients are for atoms at rest. Vzz is the tensor's principal value of largest size. A coupling is the size of eQVzz/h, for the isotope's tabulated quadrupole moment Q (Stone, IAEA, INDC(NDS)-0833, 2021). A site's number counts its element's sites in the structure's order.", "The remaining notes are on the crystal's structure and ground state.", "The gap in r²SCAN+rVV10 is typically 20 to 30% too narrow, by our tests."], "caution": "Some of these results are doubtful; see the notes after them.", "structure": {"cell": {"a": 5.402, "b": 6.107, "c": 6.75, "alpha": 102.29, "beta": 106.08, "gamma": 113.05}, "sites": [["P", "1a", 0, 0, 0], ["S", "1a", 0.1281, -0.0052, 0.7619], ["S", "1a", 0.2666, 0.0123, 0.3049], ["S", "1a", 0.3924, 0.5764, 0.6112], ["S", "1a", 0.5734, 0.3939, 0.4517], ["S", "1a", 0.6101, 0.6705, 0.9425], ["Cl", "1a", 0.925, 0.3029, 0.087]], "relaxed_in": "r²SCAN+rVV10", "starting_structure": "a calculated one from the Alexandria database"}, "values": {"sites": {"P": {"Vzz_1e21_V_per_m2": 5.62, "asymmetry": 0.95}, "S1": {"Vzz_1e21_V_per_m2": 17.9, "asymmetry": 0.12, "isotope": "33S", "quadrupole_coupling_size_MHz": 30.1, "highest_NQR_line_MHz": 15.1}, "S2": {"Vzz_1e21_V_per_m2": -24.1, "asymmetry": 0.58, "isotope": "33S", "quadrupole_coupling_size_MHz": 40.5, "highest_NQR_line_MHz": 21.3}, "S3": {"Vzz_1e21_V_per_m2": -29.2, "asymmetry": 0.52, "isotope": "33S", "quadrupole_coupling_size_MHz": 49.0, "highest_NQR_line_MHz": 25.6}, "S4": {"Vzz_1e21_V_per_m2": -29.0, "asymmetry": 0.54, "isotope": "33S", "quadrupole_coupling_size_MHz": 48.7, "highest_NQR_line_MHz": 25.5}, "S5": {"Vzz_1e21_V_per_m2": -23.9, "asymmetry": 0.6, "isotope": "33S", "quadrupole_coupling_size_MHz": 40.1, "highest_NQR_line_MHz": 21.2}, "Cl": {"Vzz_1e21_V_per_m2": 27.9, "asymmetry": 0.07, "Vzz_axis": "towards a neighbouring P", "isotope": "35Cl", "quadrupole_coupling_size_MHz": 55.1, "highest_NQR_line_MHz": 27.6}}}, "ground_state": {"method": "r²SCAN+rVV10", "program": "dft", "energy_above_hull_meV_per_atom": 30, "magnetic_order": "none"}, "notes_on_the_results": {"notes": ["By Löwdin's projections, Cl's p orbital along the axis of Vzz holds 1.43 electrons, and the two across it 1.92 each on average. These counts move charge from anions to cations, so they compare only between sites with like neighbours, and to about 0.03 electron. In our tests such counts followed large changes of a gradient, but not always those of about 10%.", "Where the asymmetry is near 1, Vzz's sign and axis say little."]}, "run_times": {"this_property": ["r²SCAN+rVV10 single point with electric field gradients (7 atoms, 210 k-points): 9 s on 16 vCPUs (Intel Xeon).", "r²SCAN+rVV10 single point (7 atoms, 210 k-points): 15 s on 16 vCPUs (Intel Xeon).", "Together these used 6.4 vCPU-minutes."]}}